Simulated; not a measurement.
{"material": "amorphous SiO₂", "defect": "Ag in place of Si", "method": "These results are calculated by density functional theory, in the hybrid HSE06 unless a key names another functional. The film is modelled by 6 periodic cells, with no surface, which were chosen from 12 for a low energy, a wide gap and few dangling bonds. First the learned potential PET-MAD-S 1.6 quenched them from the melt at about 80 K/ps, with springs to keep hot anions from pairing. r²SCAN then aged each by keeping whichever of over 100 local disturbances lowered it, and r²SCAN+rVV10 relaxed it to zero stress. Plain r²SCAN then relaxed its atoms once more. Each site is a random Si atom of a cell. The film only relaxes about the defect, and isn't melted or annealed with it, so an impurity that was there during growth may be bonded otherwise. Our plane-wave PAW DFT code relaxed each charge at fixed volume and spin, first in r²SCAN (500 eV) from distorted starts and from the neighbouring charges' structures, and then in HSE06 (450 eV) from the best of those, at the k-point (¼, ¼, ¼), with Γ too for the band edges. Spin–orbit coupling and zero-point motion are left out. Charged cells have Kumagai and Oba's correction, and vertical levels that of Gake et al., both in our own code, with the film's dielectric constants from perturbation theory in r²SCAN, at Γ in one to three of its cells.", "known_error": "In our tests, mostly on vacancies, H and main-group guests in oxides and nitrides, a site's thermodynamic level in HSE06 moved by 0.05 eV in VASP at the same structures (root mean square), by 0.2 in a cell four times as large, and by 0.2 with 60% more starts, which moved a mean of six sites by 0.1. Most hardly moved, and a few by 1 eV or more. Those starts moved HSE06's vertical levels by 0.4 eV, and formation energies in both HSE06 and r²SCAN by 0.2, apart from two sites in Si₃N₄. Where we compared them, HSE06's gaps of such cells lay from about 1.5 eV under measured ones (SiO₂ and AlN) to about 1 over (Nb₂O₅), so whether a level near an edge is in a real film's gap isn't settled.", "check_against_measurements": "In HSE06, eleven vertical levels in amorphous oxides were 0.9 eV from measured absorption, photoemission and detrapping energies (root mean square), which misses our bar of 0.6, though an absorption also has the attraction that these leave out. The error in a change was 1.2 eV, against 2.1 for predicting none. HSE06's thermodynamic levels in two silicate glasses failed against redox potentials in melts: under 80% of pairs were in order, and changes were worse than predicting none. A melt compensates each charge and these cells don't, and the errors follow the defect's charge, by about 1 eV for each unit.", "warnings": ["Some of these results are doubtful; see the notes after them."], "definitions": "A level is the Fermi level at which two relaxed charges are equal in energy, whatever barrier lies between them. A vertical level keeps the atoms of its first charge, and has no attraction between electron and hole. Each method's edges are its own highest filled and lowest empty levels of the same cell with nothing added. They can be tail states, and they and the film's own traps can lie on the miscoordinated atoms that a fast quench leaves. U is the level at which a charge gains an electron less that at which it loses one. It is given only at sites where every carrier is on or beside the defect, and the spin on the Ag changes in both steps with no bond between anions made or broken, so its mean needn't be the difference of the mean levels. A carrier counts as spread if under about half of it lies in a sphere of 15 atoms' volume. So small a cell can't hold a shallow, hydrogen-like state. A state with no unpaired electron is spin-restricted. Each method has its own state of each charge, which is the lowest that it found, except that one with a spread carrier has to be 0.7 eV lower to count, and one with a carrier trapped elsewhere 0.5 eV. Charges that weren't tried can be lower, as the film itself can trap further carriers. A bond is any contact within 0.45 Å of the covalent radii's sum that no third atom bridges at over 80°. Formation energies have the Fermi level at the method's own valence edge, and exchange atoms with fcc Ag and Si. They leave out what the glass itself gained, where undoing the defect shows a gain. If the Ag held all the change, its formal valence would be the charge plus 4. An atom's spin or share is that in its Voronoi cell.", "charges_tried": ["0", "−1", "−2"], "charges_left_out_as_too_large_for_the_cell": ["−3"], "site": "2 of 6", "place_angstrom": [11.47, 8.79, 0.22], "bonds_of_the_Si_that_was_there_in_r2scan": "O at 1.61, O at 1.61, O at 1.61, O at 1.63 Å", "the_host_cells_atoms_by_number_of_bonds_in_r2scan": {"O": {"2": 72}, "Si": {"4": 36}}, "structure_before_relaxing_made_from_the_r2scan_host": {"lattice_angstrom": [[11.727, 0.015, -0.007], [0.015, 11.403, 0.171], [-0.007, 0.171, 11.573]], "positions_angstrom": {"O1": [3.82, 2.45, 1.67], "O2": [4.86, 1.62, 11.24], "O3": [5.85, 9.45, 1.54], "O4": [7.17, 10.68, 3.38], "O5": [0.85, 3.22, 7.81], "O6": [8.36, 8.76, 2.03], "O7": [6.43, 3.31, 5.99], "O8": [9.11, 4.17, 11.43], "O9": [11.18, 3.27, 10.03], "O10": [3.22, 9.47, 1.35], "O11": [8.32, 3.77, 4.19], "O12": [1.16, 5.36, 11.24], "O13": [7.91, 1.78, 7.53], "O14": [8.79, 6.46, 0.84], "O15": [11.63, 5.28, 2.88], "O16": [5.78, 6.83, 11.23], "O17": [3.09, 5.37, 9.44], "O18": [7.32, 2.04, 10.7], "O19": [3.64, 5.29, 0.4], "O20": [8.17, 5.28, 6.36], "O21": [9.35, 11.15, 6.89], "O22": [2.46, 0.52, 0.26], "O23": [4.16, 6.84, 4.23], "O24": [1.59, 3.27, 2.78], "O25": [9.71, 1.6, 11.51], "O26": [4.35, 0.02, 2.32], "O27": [10.11, 4.2, 7.78], "O28": [1.82, 3.36, 5.32], "O29": [9.74, 2.1, 5.67], "O30": [3.39, 2.97, 7.4], "O31": [10.5, 1.63, 8.13], "O32": [2.71, 7.66, 7.98], "O33": [7.91, 6.12, 9.99], "O34": [2.26, 5.29, 6.94], "O35": [10.15, 9.5, 11.03], "O36": [11.37, 3.28, 1.02], "O37": [10.45, 6.17, 10.46], "O38": [9.48, 6.71, 3.33], "O39": [6.07, 1.78, 3.05], "O40": [0.41, 8.67, 6.94], "O41": [2.91, 10.07, 10.35], "O42": [8.49, 11.21, 10.05], "O43": [2.39, 10.21, 7.74], "O44": [5.48, 5.63, 2.1], "O45": [10.49, 5.0, 5.21], "O46": [3.56, 0.79, 8.89], "O47": [9.61, 8.83, 5.98], "O48": [8.69, 1.38, 3.32], "O49": [3.83, 4.37, 3.79], "O50": [10.86, 8.05, 1.54], "O51": [5.88, 4.16, 11.47], "O52": [2.65, 8.63, 5.55], "O53": [0.72, 6.24, 8.84], "O54": [0.58, 7.9, 10.9], "O55": [0.8, 9.96, 0.5], "O56": [4.88, 9.89, 8.46], "O57": [7.2, 9.56, 7.13], "O58": [11.51, 7.32, 4.8], "O59": [6.25, 5.4, 4.52], "O60": [7.83, 11.16, 0.94], "O61": [7.63, 8.71, 10.56], "O62": [7.03, 0.81, 5.27], "O63": [10.34, 6.71, 7.13], "O64": [10.8, 2.86, 3.47], "O65": [5.33, 1.24, 7.14], "O66": [3.54, 1.84, 4.09], "O67": [5.32, 2.93, 9.14], "O68": [4.46, 9.29, 3.81], "O69": [5.12, 8.33, 6.26], "O70": [9.31, 9.15, 8.58], "O71": [6.15, 7.63, 8.66], "O72": [2.7, 3.19, 10.94], "Si73": [8.33, 0.85, 11.11], "Si74": [0.28, 6.41, 10.38], "Si75": [0.06, 3.68, 2.53], "Si76": [5.88, 2.74, 10.65], "Si77": [4.47, 9.85, 2.3], "Si78": [10.8, 6.07, 4.03], "Si79": [5.82, 8.86, 7.63], "Si80": [9.37, 1.3, 7.03], "Si81": [6.67, 1.8, 6.49], "Si82": [3.46, 10.57, 8.91], "Si83": [10.33, 3.1, 11.4], "Si84": [8.88, 9.63, 10.06], "Si85": [6.84, 7.34, 10.1], "Si86": [11.11, 3.1, 8.43], "Si87": [3.4, 1.83, 0.23], "Si88": [8.82, 9.66, 7.13], "Si89": [2.02, 8.8, 7.04], "Si90": [7.33, 9.98, 1.93], "Si91": [4.92, 5.55, 3.63], "Si92": [2.36, 10.31, 0.25], "Si93": [4.12, 8.26, 4.99], "Si94": [10.93, 7.91, 6.2], "Si95": [4.49, 1.52, 2.82], "Si96": [7.23, 0.81, 3.68], "Si97": [7.3, 4.45, 5.26], "Si98": [9.41, 2.56, 4.17], "Si99": [9.04, 5.75, 11.09], "Si100": [2.69, 3.24, 3.97], "Si101": [2.24, 6.15, 8.3], "Si102": [2.64, 4.81, 10.9], "Si103": [4.38, 2.0, 8.19], "Si104": [9.36, 7.51, 1.93], "Si105": [5.25, 5.38, 0.51], "Si106": [9.77, 5.28, 6.65], "Si107": [2.07, 3.68, 6.87], "Ag108": [11.47, 8.79, 0.22]}}, "gap_in_hse06_ev": 7.51, "gap_in_r2scan_ev": 6.36, "levels": [{"charges": "0/−1", "above_valence_edge_in_hse06_ev": 1.92, "below_conduction_edge_in_hse06_ev": 5.59, "above_valence_edge_in_r2scan_ev": 1.29, "notes_on_hse06": ["Here the spin changes on the atoms beside the Ag, and hardly on the Ag itself."]}, {"charges": "−1/−2", "above_valence_edge_in_hse06_ev": 4.86, "below_conduction_edge_in_hse06_ev": 2.65, "above_valence_edge_in_r2scan_ev": 4.23}], "vertical_levels": [{"from_charge": "0", "to_charge": "−1", "above_valence_edge_in_hse06_ev": 2.98, "below_conduction_edge_in_hse06_ev": 4.54}, {"from_charge": "−1", "to_charge": "0", "above_valence_edge_in_hse06_ev": 0.98, "below_conduction_edge_in_hse06_ev": 6.54}, {"from_charge": "−1", "to_charge": "−2", "above_valence_edge_in_hse06_ev": 6.54, "below_conduction_edge_in_hse06_ev": 0.97}, {"from_charge": "−2", "to_charge": "−1", "above_valence_edge_in_hse06_ev": 3.19, "below_conduction_edge_in_hse06_ev": 4.32}], "states_in_hse06": [{"charge": "0", "unpaired_electrons": 1, "carriers": "on or beside the defect", "lowest_of_the_charges_tried_at_fermi_levels": "below 1.92 eV", "formation_energy_in_r2scan_ev": 12.26, "bonds_of_the_added_Ag": "O at 1.90, O at 1.91, O at 1.93, O at 2.00 Å", "atoms_with_most_spin": [{"atom": "O35", "spin": 0.56, "from_the_added_atom_angstrom": 2.0, "bonds": "Si at 1.65, Ag at 2.00 Å"}, {"atom": "O54", "spin": 0.21, "from_the_added_atom_angstrom": 1.9, "bonds": "Si at 1.63, Ag at 1.93 Å"}, {"atom": "Ag108", "spin": 0.11}], "other_minima": [{"uncorrected_energy_over_this_in_hse06_ev": 0.09, "unpaired_electrons": 1}, {"uncorrected_energy_over_this_in_hse06_ev": 0.84, "unpaired_electrons": 3}], "unpaired_electrons_tried_in_either_method": [1, 3], "starts": {"HSE06": 6, "r²SCAN": 17}, "largest_force_ev_per_angstrom": 0.016, "relaxed_positions_of_atoms_that_moved_over_0.15_angstrom": {"O1": [3.4, 2.14, 1.72], "O2": [4.91, 1.66, 11.4], "O3": [5.63, 9.86, 1.38], "O5": [0.57, 2.88, 7.57], "O6": [7.86, 8.61, 2.07], "O7": [6.48, 3.44, 5.89], "O8": [9.26, 4.24, 11.4], "O10": [3.08, 9.38, 1.22], "O11": [8.31, 3.94, 4.09], "O12": [1.16, 5.13, 11.27], "O13": [7.58, 1.7, 7.52], "O14": [8.6, 6.37, 0.96], "O15": [11.27, 5.23, 2.79], "O21": [9.19, 11.19, 6.82], "O22": [2.55, 0.35, -0.04], "O23": [3.96, 6.62, 4.33], "O24": [1.45, 3.45, 3.04], "O26": [3.82, -0.23, 2.74], "O28": [2.07, 3.75, 5.52], "O29": [9.42, 2.19, 5.7], "O30": [3.1, 3.17, 7.88], "O31": [10.11, 1.67, 8.2], "O32": [2.83, 7.55, 7.78], "O33": [8.06, 6.19, 10.01], "O34": [1.53, 5.3, 7.49], "O35": [9.89, 9.83, 11.27], "O37": [10.56, 6.44, 10.81], "O38": [9.16, 6.66, 3.52], "O39": [5.7, 1.58, 2.97], "O40": [0.58, 8.6, 6.82], "O41": [3.49, 9.89, 10.22], "O43": [2.52, 10.15, 7.72], "O46": [3.7, 0.73, 8.85], "O47": [9.81, 8.91, 6.0], "O48": [8.37, 1.5, 3.32], "O49": [3.95, 4.22, 3.64], "O50": [10.45, 8.1, 1.95], "O52": [2.8, 8.75, 5.45], "O53": [0.94, 6.99, 9.46], "O54": [0.92, 7.51, 12.13], "O55": [1.02, 9.81, -0.54], "O56": [5.09, 9.92, 8.13], "O57": [7.36, 9.3, 7.0], "O62": [6.72, 0.84, 5.25], "O64": [10.66, 2.74, 3.48], "O65": [4.97, 1.65, 6.92], "O66": [3.28, 1.85, 4.22], "O68": [4.59, 8.86, 3.52], "O69": [5.25, 8.17, 6.1], "O70": [9.39, 9.3, 8.63], "Si74": [0.43, 6.53, 10.92], "Si75": [-0.08, 3.64, 2.59], "Si77": [4.27, 9.78, 2.25], "Si78": [10.6, 6.05, 4.01], "Si79": [5.94, 8.71, 7.46], "Si80": [9.07, 1.33, 7.02], "Si81": [6.44, 1.93, 6.4], "Si82": [3.72, 10.53, 8.75], "Si86": [10.94, 3.02, 8.42], "Si89": [2.17, 8.78, 6.94], "Si90": [7.14, 10.04, 1.93], "Si92": [2.53, 10.14, -0.12], "Si93": [4.17, 8.11, 4.88], "Si95": [4.09, 1.33, 2.93], "Si96": [6.95, 0.81, 3.67], "Si97": [7.34, 4.61, 5.2], "Si98": [9.22, 2.6, 4.15], "Si100": [2.67, 3.35, 4.1], "Si101": [2.12, 6.34, 8.56], "Si103": [4.25, 2.13, 8.27], "Si104": [8.99, 7.46, 2.1], "Si107": [1.83, 3.76, 7.1], "Ag108": [11.52, 8.9, 0.59]}}, {"charge": "−1", "unpaired_electrons": 0, "carriers": "on or beside the defect", "lowest_of_the_charges_tried_at_fermi_levels": "above 1.92 eV and below 4.86 eV", "formation_energy_in_r2scan_ev": 13.54, "correction_included_in_hse06_ev": 0.31, "bonds_of_the_added_Ag": "O at 1.92, O at 1.93, O at 1.95, O at 1.97 Å", "unpaired_electrons_tried_in_either_method": [0, 2], "starts": {"HSE06": 1, "r²SCAN": 14}, "largest_force_ev_per_angstrom": 0.013, "relaxed_positions_of_atoms_that_moved_over_0.15_angstrom": {"O1": [3.42, 2.13, 1.71], "O2": [4.94, 1.65, 11.41], "O3": [5.63, 9.83, 1.38], "O5": [0.57, 2.88, 7.57], "O6": [7.88, 8.62, 2.06], "O7": [6.47, 3.43, 5.86], "O8": [9.25, 4.22, 11.4], "O10": [3.06, 9.39, 1.24], "O11": [8.32, 3.93, 4.08], "O12": [1.19, 5.09, 11.3], "O13": [7.58, 1.74, 7.52], "O14": [8.55, 6.34, 0.97], "O15": [11.28, 5.22, 2.8], "O21": [9.19, 11.21, 6.83], "O22": [2.56, 0.33, -0.03], "O23": [3.99, 6.62, 4.35], "O24": [1.45, 3.44, 3.03], "O26": [3.84, -0.22, 2.75], "O28": [2.06, 3.75, 5.52], "O29": [9.43, 2.2, 5.71], "O30": [3.11, 3.16, 7.87], "O31": [10.11, 1.68, 8.21], "O32": [2.84, 7.53, 7.82], "O33": [8.11, 6.2, 10.0], "O34": [1.54, 5.29, 7.48], "O35": [9.88, 9.98, 11.35], "O36": [11.4, 3.14, 1.07], "O37": [10.61, 6.39, 10.9], "O38": [9.15, 6.66, 3.51], "O39": [5.72, 1.59, 2.98], "O40": [0.59, 8.58, 6.84], "O41": [3.52, 9.89, 10.25], "O42": [8.24, 11.29, 10.03], "O43": [2.53, 10.14, 7.75], "O46": [3.7, 0.72, 8.86], "O47": [9.83, 8.94, 6.06], "O48": [8.39, 1.48, 3.34], "O49": [3.95, 4.24, 3.64], "O50": [10.47, 8.0, 1.86], "O52": [2.82, 8.74, 5.49], "O53": [0.94, 6.94, 9.5], "O54": [1.02, 7.52, 12.15], "O55": [1.01, 9.8, -0.61], "O56": [5.1, 9.93, 8.14], "O57": [7.39, 9.31, 7.03], "O62": [6.72, 0.83, 5.26], "O64": [10.68, 2.74, 3.5], "O65": [4.98, 1.65, 6.93], "O66": [3.3, 1.86, 4.22], "O68": [4.58, 8.87, 3.54], "O69": [5.28, 8.18, 6.12], "O70": [9.43, 9.35, 8.69], "O72": [2.81, 3.1, 10.87], "Si74": [0.49, 6.53, 11.01], "Si75": [-0.08, 3.64, 2.59], "Si77": [4.27, 9.78, 2.25], "Si78": [10.59, 6.07, 4.0], "Si79": [5.97, 8.72, 7.49], "Si80": [9.07, 1.34, 7.04], "Si81": [6.44, 1.92, 6.39], "Si82": [3.73, 10.52, 8.78], "Si84": [8.86, 9.78, 10.16], "Si86": [10.95, 3.03, 8.43], "Si87": [3.38, 1.68, 0.17], "Si89": [2.18, 8.76, 6.98], "Si90": [7.15, 10.04, 1.91], "Si92": [2.5, 10.12, -0.12], "Si93": [4.2, 8.12, 4.91], "Si95": [4.12, 1.33, 2.93], "Si96": [6.97, 0.79, 3.67], "Si97": [7.34, 4.6, 5.19], "Si98": [9.23, 2.59, 4.16], "Si99": [9.14, 5.82, 11.21], "Si100": [2.67, 3.36, 4.09], "Si101": [2.11, 6.32, 8.59], "Si103": [4.26, 2.12, 8.28], "Si104": [9.0, 7.45, 2.07], "Si107": [1.84, 3.75, 7.1], "Ag108": [11.46, 8.83, 0.44]}}, {"charge": "−2", "unpaired_electrons": 1, "carriers": "on or beside the defect", "lowest_of_the_charges_tried_at_fermi_levels": "above 4.86 eV", "formation_energy_in_r2scan_ev": 17.77, "correction_included_in_hse06_ev": 1.34, "bonds_of_the_added_Ag": "O at 2.00, O at 2.09, O at 2.09, O at 2.21 Å", "atoms_with_most_spin": [{"atom": "Ag108", "spin": 0.55}, {"atom": "O54", "spin": 0.17, "from_the_added_atom_angstrom": 2.1, "bonds": "Si at 1.57, Ag at 2.09 Å"}, {"atom": "O55", "spin": 0.14, "from_the_added_atom_angstrom": 2.0, "bonds": "Si at 1.57, Ag at 2.00 Å"}], "unpaired_electrons_tried_in_either_method": [1], "starts": {"HSE06": 1, "r²SCAN": 18}, "largest_force_ev_per_angstrom": 0.018, "relaxed_positions_of_atoms_that_moved_over_0.15_angstrom": {"O1": [3.54, 2.31, 1.68], "O2": [4.97, 1.62, 11.4], "O3": [5.68, 9.8, 1.4], "O4": [6.99, 10.74, 3.44], "O5": [0.76, 2.91, 7.76], "O6": [7.91, 8.66, 2.23], "O7": [6.42, 3.53, 6.02], "O10": [3.09, 9.47, 1.27], "O12": [1.16, 5.04, 11.16], "O13": [7.76, 1.85, 7.51], "O14": [8.47, 6.38, 0.99], "O15": [11.3, 5.3, 2.73], "O17": [3.12, 5.53, 9.51], "O21": [9.16, 11.14, 6.98], "O22": [2.57, 0.45, 0.05], "O23": [4.01, 6.71, 4.31], "O24": [1.46, 3.49, 2.98], "O26": [3.96, -0.08, 2.64], "O27": [10.2, 4.19, 7.63], "O28": [1.97, 3.66, 5.5], "O29": [9.61, 2.01, 5.64], "O30": [3.3, 3.21, 7.72], "O31": [10.29, 1.63, 8.15], "O32": [2.76, 7.65, 7.83], "O33": [8.06, 6.3, 10.02], "O34": [1.69, 5.33, 7.39], "O35": [9.56, 9.14, 11.52], "O37": [10.59, 6.36, 10.93], "O38": [8.89, 6.5, 3.6], "O39": [5.8, 1.73, 3.0], "O41": [3.21, 9.96, 10.25], "O45": [10.5, 5.15, 5.07], "O47": [9.67, 8.87, 6.14], "O48": [8.48, 1.46, 3.26], "O50": [10.47, 7.64, 2.36], "O52": [2.72, 8.76, 5.47], "O53": [0.85, 6.89, 9.4], "O54": [1.12, 7.46, 12.04], "O55": [0.81, 10.09, -0.15], "O56": [4.96, 9.87, 8.27], "O57": [7.26, 9.35, 7.15], "O58": [11.36, 7.44, 4.7], "O60": [7.89, 11.21, 1.09], "O61": [7.26, 8.83, 10.36], "O62": [6.87, 0.99, 5.25], "O63": [10.51, 6.7, 7.13], "O65": [5.15, 1.51, 7.02], "O66": [3.32, 1.9, 4.17], "O68": [4.53, 9.01, 3.59], "O69": [5.18, 8.26, 6.14], "O70": [9.32, 9.18, 8.78], "O71": [6.06, 7.45, 8.56], "O72": [2.88, 3.13, 10.78], "Si74": [0.47, 6.52, 10.96], "Si75": [-0.08, 3.73, 2.56], "Si77": [4.3, 9.86, 2.24], "Si78": [10.55, 6.32, 3.78], "Si79": [5.84, 8.72, 7.55], "Si80": [9.2, 1.29, 7.03], "Si81": [6.55, 2.0, 6.45], "Si82": [3.59, 10.56, 8.82], "Si84": [8.75, 9.56, 10.27], "Si88": [8.84, 9.61, 7.3], "Si90": [7.18, 10.06, 1.97], "Si92": [2.36, 10.24, 0.0], "Si95": [4.2, 1.46, 2.89], "Si96": [7.03, 0.88, 3.65], "Si97": [7.34, 4.62, 5.25], "Si99": [9.09, 5.89, 11.23], "Si100": [2.63, 3.38, 4.07], "Si101": [2.1, 6.37, 8.56], "Si104": [8.89, 7.38, 2.2], "Si106": [9.88, 5.34, 6.53], "Si107": [1.94, 3.77, 7.09], "Ag108": [11.52, 8.81, 0.99]}}], "notes_on_the_results": {"warnings": ["HSE06 often shares a hole between two O in silica, as at five of our six sites of Al there, where spin resonance finds it on one."]}}